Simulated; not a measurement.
{"formula": "Rb3LiCd2H8", "space_group": "P-3m1", "property": "effective masses", "method": {"name": "r²SCAN without spin–orbit coupling or phonons, as the bare bands' conductivity masses, averaged over each edge's carriers at 300 K", "program": "The DFT code and BoltzTraP2 26.3.1", "known_error": "In our tests against HSE06 with spin–orbit coupling, r²SCAN's mean masses were 8% off for the electrons of 12 semiconductors and 13% off for the holes of nine, which were mostly too light."}, "notes": ["A carrier's mass is the harmonic mean over directions.", "The distance to the next band is the least at one k-point, among the states within 0.1 eV of the edge.", "Coordinates of k are in the reciprocal axes of the conventional cell.", "The remaining notes are on the crystal's structure and ground state.", "The gap in r²SCAN is typically 20 to 30% too narrow, by our tests."], "structure": {"cell": {"a": 5.998, "c": 7.949}, "sites": [["Rb", "1a", 0, 0, 0], ["Rb", "2d", "1/3", "2/3", 0.3295], ["Li", "1b", 0, 0, 0.5], ["Cd", "2d", "1/3", "2/3", 0.7592], ["H", "2d", "1/3", "2/3", 0.9824], ["H", "6i", 0.1689, 0.8311, 0.6643]], "relaxed_in": "r²SCAN", "starting_structure": "a calculated one from the Alexandria database"}, "values": {"electron_mass_mₑ": 0.55, "electron_masses_by_direction_mₑ": {"in the ab plane": 0.59, "along c": 0.48}, "electron_density_of_states_mass_mₑ": 0.87, "effective_density_of_conduction_states_at_300_K_per_cm3": 2e+19, "conduction_bottom_at": "K", "distance_to_the_next_conduction_band_eV": 0.9, "hole_mass_mₑ": 1.7, "hole_masses_by_direction_mₑ": {"in the ab plane": 2.5, "along c": 1.1}, "hole_density_of_states_mass_mₑ": 4.8, "effective_density_of_valence_states_at_300_K_per_cm3": 2.6e+20, "valence_top_at": "near k = (0.08, 0.08, 0)", "distance_to_the_next_valence_band_eV": 0.06}, "ground_state": {"method": "r²SCAN", "program": "dft", "energy_above_hull_meV_per_atom": 27, "magnetic_order": "none"}, "run_times": {"this_property": ["r²SCAN single point with band energies, 2 runs (14 atoms, 36 k-points): 4 s (bands at 1 k-point) and 14 s (bands at 38 k-points) on 4 vCPUs (Intel Xeon).", "r²SCAN single point with band energies, 4 runs (14 atoms, 36 k-points): from 6 s (bands at 260 k-points) to 14 s (bands at 320 k-points) on 16 vCPUs, summing to 46 s.", "BoltzTraP2, band interpolation and Boltzmann transport (14 atoms, 5 bands, 491 irreducible k-points): 6 s on 4 vCPUs (AMD EPYC).", "Together these used 14 vCPU-minutes."]}}